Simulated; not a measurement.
{"formula": "Fe6CoRu", "space_group": "R-3m", "property": "magnetic ground state among collinear orders", "method": {"name": "r²SCAN", "program": "dft", "known_error": "On metals of V to Ni other than oxides and halides in our tests, it told rightly whether a magnet has a net moment or is an antiferromagnet in 82 of 96, made strong magnets' net moments 14% too large on average, and gave moments to 13 of 22 that have no magnetic order. Its competing phases and elements may have used any of our builds. Put on one zero, their energies agreed within 0.13 meV per atom in nine of ten, but about one magnetic run in fifty ended in another state."}, "notes": ["The moments are spins alone, and a site's is that within a sphere whose radius is about 0.4 of its atom's shortest bond.", "A label such as Fe1 counts that element's sites, in the structure's order.", "Moments that are too large can reverse the polarisation's sign, as they do in iron.", "r²SCAN puts the magnetic metals Cr, Fe and Co too low in energy beside many of their compounds, so one that has been made can seem unstable, most of all where that element is among its competing phases.", "In our tests r²SCAN made most magnetic metals' net moments too large, a few by over half. A weak moment can be several times too large, and even a large one may not be real."], "caution": "Some of these results are doubtful; see the notes after them.", "values": {"magnetic_order": "ferromagnetic", "kind_of_order_is_decided_in_this_method": true, "net_moment_μB_per_formula_unit": 19.07, "magnetisation_T": 2.31, "site_moments_μB": {"Fe1": 2.88, "Fe2": 2.77, "Fe3": 2.94, "Co": 1.99, "Ru": 0.88}, "spin_polarisation_at_fermi_level_percent": -34, "list_of_orders": [{"order": "parallel spins", "energy_meV_per_magnetic_atom": 0}, {"order": "spins opposed in none of the Co–Fe1 pairs at 2.44 Å, none of the Fe2–Fe3 pairs at 2.44 Å, none of the Fe1–Fe2 pairs at 2.49 Å, none of the Fe2–Fe3 pairs at 2.52 Å and all of the Fe1–Fe2 pairs at 2.54 Å", "energy_meV_per_magnetic_atom": 40}, {"order": "spins opposed in none of the Co–Fe1 pairs at 2.44 Å, none of the Fe2–Fe3 pairs at 2.44 Å, 1/3 of the Fe1–Fe2 pairs at 2.49 Å, 1/3 of the Fe2–Fe3 pairs at 2.52 Å and none of the Fe1–Fe2 pairs at 2.54 Å", "energy_meV_per_magnetic_atom": 171}, {"order": "spins opposed in all of the Co–Fe1 pairs at 2.44 Å, none of the Fe2–Fe3 pairs at 2.44 Å, all of the Fe1–Fe2 pairs at 2.49 Å, none of the Fe2–Fe3 pairs at 2.52 Å and none of the Fe1–Fe2 pairs at 2.54 Å", "energy_meV_per_magnetic_atom": 202}, {"order": "Co opposed to Fe (spins opposed in all of the Co–Fe1 pairs at 2.44 Å, none of the Fe2–Fe3 pairs at 2.44 Å, none of the Fe1–Fe2 pairs at 2.49 Å, none of the Fe2–Fe3 pairs at 2.52 Å and none of the Fe1–Fe2 pairs at 2.54 Å) (1.5 μB on Co)", "energy_meV_per_magnetic_atom": 244}]}, "structure": {"cell": {"a": 4.088, "c": 19.902}, "sites": [["Fe", "6c", 0, 0, 0.1225], ["Fe", "6c", 0, 0, 0.2499], ["Fe", "6c", 0, 0, 0.3727], ["Co", "3a", 0, 0, 0], ["Ru", "3b", 0, 0, 0.5]], "relaxed_in": "r²SCAN", "starting_structure": "a calculated one from the Alexandria database"}, "ground_state": {"method": "r²SCAN", "program": "dft", "energy_above_hull_meV_per_atom": 34}, "notes_on_the_results": {"notes": ["By their coarse meshes of k-points, the list's energies can be several meV off.", "The polarisation is averaged over about 0.1 eV, and is negative since it favours the minority spin.", "This is the lowest state found from 38 collinear starts. The list's distances and energies, per Fe or Co atom, are from rougher runs with fewer k-points, on the structure relaxed from parallel spins. With the two compared states relaxed and with the full k-points, the best other state lies 36 meV per Fe or Co atom higher. The list leaves out further states, from +188 up.", "The ground state leaves out spin–orbit coupling, which is strong on Ru, and can change or remove the moments, and with them the order and any gap."]}}